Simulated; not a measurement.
{"formula": "K3GdF6", "space_group": "P2_1/c", "property": "the electronic and static permittivities, Born charges and optical vibrations at Γ", "method": {"name": "the dielectric response, starting from the crystal as relaxed in r²SCAN+D4", "program": "our DFT code", "run_in": "r²SCAN+D4, with HSE06's ε∞", "as_run": ["Our DFT code calculated the vibrations at Γ and the Born charges in r²SCAN+D4, from the forces and the Berry phases with atoms moved, for the relaxed crystal, in its magnetic order. Perturbation theory here doesn't take that functional with spin, so the electronic permittivity is HSE06's, on the same structure. In our tests HSE06's electronic permittivity was 5% below the measured one in MnO, and 7 to 25% below PBEsol+U's in four oxides."], "by_quantity": ["birefringence: HSE06, on the structure from r²SCAN+D4, of the electrons alone, at long wavelengths; in size", "electronic permittivity: HSE06, on the structure from r²SCAN+D4", "refractive index: HSE06, on the structure from r²SCAN+D4, of the electrons alone, at long wavelengths"], "in_general": "Perturbation theory gives the electronic permittivity and, except in most magnets, the Born charges. Where it can't take the ground state's functional, another stands in. Harmonic vibrations give the ions' part. Against measurements, r²SCAN's electronic permittivity was typically 5% off (HSE06's 2%), at worst 31% high or 66% low, and the top frequency 3%. Across 120 crystals, r²SCAN's static permittivity was typically 4% off below 20, and 21% above. Our DFT code gives the electrons' response and force constants. A repeat uses VASP. Our own scripts take slopes where runs give only forces or Berry phases, impose symmetry and sum rules, find the modes, and apply Gonze and Lee's formulas."}, "notes": ["Our DFT code calculated the vibrations at Γ and the Born charges in r²SCAN+D4, from the forces and the Berry phases with atoms moved, for the relaxed crystal, in its magnetic order. Perturbation theory here doesn't take that functional with spin, so the electronic permittivity is HSE06's, on the same structure. In our tests HSE06's electronic permittivity was 5% below the measured one in MnO, and 7 to 25% below PBEsol+U's in four oxides."], "caution": "Some of these results are doubtful; see the notes after them.", "structure": {"cell": {"a": 6.318, "b": 6.601, "c": 10.815, "beta": 123.96}, "sites": [["K", "2a", 0, 0, 0], ["K", "4e", 0.2204, 0.0571, 0.7421], ["Gd", "2d", 0.5, 0, 0.5], ["F", "4e", 0.1639, 0.1799, 0.447], ["F", "4e", 0.2461, 0.7295, 0.4199], ["F", "4e", 0.3991, 0.0675, 0.2721]], "relaxed_in": "r²SCAN+D4", "starting_structure": "a calculated one from the Materials Project"}, "values": {"electronic_permittivity": "1.92 (in HSE06, on the structure from r²SCAN+D4)", "static_permittivity": null, "refractive_index": "1.387 (in HSE06, on the structure from r²SCAN+D4)", "birefringence": "0.009 (in HSE06, on the structure from r²SCAN+D4)", "lowest_optical_vibration_at_Γ_in_cm⁻¹": "26 (in r²SCAN+D4)", "highest_vibration_at_Γ_without_the_longitudinal_shift_in_cm⁻¹": "461 (in r²SCAN+D4)", "highest_vibration_at_Γ_with_the_longitudinal_shift_in_cm⁻¹": 461}, "notes_on_the_results": {"notes": ["Electronic permittivity ε∞, with the ions held: 1.92 along b, and from 1.91 to 1.93 in the plane of a and c, with a mean of 1.92. Well below the gap and above the vibrations, the mean gives a refractive index of 1.387, and the birefringence is 0.009.", "Born charges in e, as means over directions: K1 +1.20, K2 +1.15, Gd +3.43, F1 −1.16 (principal values −1.70, −0.90 and −0.87), F2 −1.16 (principal values −1.73, −0.90 and −0.84), F3 −1.15 (principal values −1.67, −0.97 and −0.82).", "The static permittivity is too unsure to count as a result. It rests on a polar vibration so soft, at 36 cm⁻¹, that a small error in the forces would change it by more than a fifth. As calculated, the static permittivity would be 8.38 along b, and from 6.30 to 20.4 in the plane of a and c, with a mean of 11.7. The lowest vibration that adds 0.1 or more is at 26 cm⁻¹ (kinetic energy 48% F, 37% Gd and 15% K). The polar vibrations' mean frequency, weighted by what each adds and taken over inverse squares, is only roughly 43 cm⁻¹.", "Optical vibrations at Γ, without the longitudinal shift, run from 26 to 461 cm⁻¹, and number 57. The lowest one's kinetic energy is 48% F, 37% Gd and 15% K, and the highest one's 100% F. With the field that a long polar wave brings, the polar vibrations reach 444 cm⁻¹ at most, so the highest frequency is still the 461 of one that isn't polar.", "For comparison, the crystal was relaxed again and calculated wholly in PBEsol, without dispersion forces. Its volume there is 0.4% larger. That gives a mean electronic permittivity of 2.07 and no firm static one, with the lowest vibration at 17 cm⁻¹."], "on_the_method": {"caveats": ["The static permittivity is too unsure to count as a result. It rests on a polar vibration so soft, at 36 cm⁻¹, that a small error in the forces would change it by more than a fifth."]}}, "run_times": {"this_calculation": ["Our DFT code, r²SCAN+D4 finite-difference Γ-point phonons with their ground state (20 atoms, 24 k-points, spin-polarised): 8.9 min on 16 vCPUs (AMD EPYC).", "Our DFT code, r²SCAN+D4 single point with Berry-phase polarisation, 31 runs (20 atoms, 48 k-points, spin-polarised): 66 s to 3.0 min each on 16 vCPUs, summing to 43 min.", "Our DFT code, HSE06 single point (20 atoms, 8 k-points, spin-polarised): 28 s on 16 vCPUs (AMD EPYC).", "Our DFT code, HSE06 DFPT permittivity and Born charges with their ground state (20 atoms, 8 k-points, spin-polarised): 4.3 min on 32 vCPUs (AMD EPYC).", "Our DFT code, PBEsol single point (20 atoms, 24 k-points, spin-polarised): 11 s on 4 vCPUs (AMD EPYC).", "Our DFT code, PBEsol single point (20 atoms, 96 k-points, spin-polarised): 15 s on 16 vCPUs (AMD EPYC).", "Our DFT code, PBEsol relaxation (20 atoms, 24 k-points, spin-polarised, 5 steps): 7 s on 16 vCPUs (AMD EPYC).", "Our DFT code, PBEsol single point with band energies, 2 runs (20 atoms, 96 k-points, spin-polarised): 14 s (bands at 39 k-points) and 17 s (bands at 86 k-points) on 16 vCPUs (AMD EPYC).", "Our DFT code, PBEsol DFPT Γ-point phonons, permittivity and Born charges with their ground state (20 atoms, 24 k-points, spin-polarised): 5.6 min on 16 vCPUs (AMD EPYC).", "Together these used 18 vCPU-hours."]}}